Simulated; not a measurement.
{"formula": "Ca3Al2Sb4", "space_group": "C2/c", "property": "Bader charges", "method": {"name": "r²SCAN+rVV10, with Bader's analysis of the density", "program": "our DFT code", "known_error": "In our tests on over 100 crystals, our DFT code's and VASP's mean charges of an element differed by 0.01 e in the median, and by about 0.3 e at most, in perchlorates, where our DFT code's match a calculation with all the electrons."}, "notes": ["A Bader charge is not an oxidation state: in a salt it's usually smaller, and in an alloy it also counts how the atoms share the space.", "Our own script averages the atoms' charges, and gives any maximum of the density on a bond between two like atoms of a non-metal or metalloid to those atoms.", "The values leave out spin–orbit coupling.", "The remaining notes are on the crystal's structure and ground state.", "Without spin–orbit coupling, a narrow gap in r²SCAN+rVV10 of a compound of Sb, Te, Hg or Tl can be too wide as well as too narrow."], "caution": "The crystal's structure or ground state is in some doubt; see the notes after the results.", "structure": {"cell": {"a": 13.874, "b": 10.863, "c": 7.015, "beta": 92.21}, "sites": [["Ca", "4e", 0, 0.1027, 0.25], ["Ca", "8f", 0.1226, 0.3751, 0.9868], ["Al", "8f", 0.2047, 0.124, 0.5876], ["Sb", "8f", 0.1086, 0.3315, 0.4805], ["Sb", "8f", 0.1517, 0.0915, 0.9411]], "relaxed_in": "r²SCAN+rVV10", "starting_structure": "a guess, made by putting other elements into another crystal's structure, and relaxing or resizing it with learned potentials"}, "values": {"mean_charges_e": {"Ca": 1.43, "Al": 1.76, "Sb": -1.95}, "mean_basin_volumes_Å3": {"Ca": 15.6, "Al": 9.9, "Sb": 49.4}}, "ground_state": {"method": "r²SCAN+rVV10", "program": "our DFT code", "energy_above_hull_meV_per_atom": 18, "magnetic_order": "none"}, "notes_on_the_results": {"notes": ["The remaining notes are on the crystal's structure and ground state.", "Another structure of this formula, one from Alexandria in space group Pnnm, lies 14 meV per atom below the crystal."]}, "run_times": {"this_property": ["Our DFT code, r²SCAN+rVV10 single point with Bader charges (18 atoms, 90 k-points): 19 s on 16 vCPUs (AMD EPYC)."]}}